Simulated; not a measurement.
{"formula": "Ca2LuSbO6", "space_group": "C2/m", "property": "band gap", "method": {"name": "HSE06, without phonons or spin–orbit coupling, but for the values that name the coupling", "program": "dft", "known_error": "In our tests on crystals other than halides to which it gave 4 to 6 eV, HSE06 missed 14 measured band gaps by 0.4 eV on average, nearly always too narrow, and 28 edges of absorption by as much, either way."}, "notes": ["The change that spin–orbit coupling makes to the gap is from HSE06 made self-consistent with it.", "Coordinates of k are in the reciprocal axes of the conventional cell."], "values": {"band_gap_eV": 5.53, "gap_type": "indirect", "valence_top_at": "zone-boundary point k = (1, 0, −0.5)", "conduction_bottom_at": "Γ", "least_direct_gap_eV": 5.64, "least_direct_gap_at": "Γ", "band_gap_with_spin_orbit_eV": 5.52, "least_direct_gap_with_spin_orbit_eV": 5.63}, "structure": {"cell": {"a": 9.731, "b": 5.717, "c": 5.66, "beta": 124.58}, "sites": [["Ca", "4i", 0.2476, 0, 0.7235], ["Lu", "2a", 0, 0, 0], ["Sb", "2d", 0, 0.5, 0.5], ["O", "4i", 0.2654, 0, 0.1518], ["O", "8j", 0.0636, 0.2588, 0.328]], "relaxed_in": "r²SCAN", "starting_structure": "a calculated one from the Open Quantum Materials Database"}, "ground_state": {"method": "r²SCAN", "program": "dft", "energy_above_hull_meV_per_atom": 28, "band_gap_eV": 4.35, "band_gap_with_spin_orbit_eV": 4.21, "magnetic_order": "none"}, "notes_on_the_results": {"notes": ["The remaining notes are on the crystal's structure and ground state.", "The crystal lies 28 meV per atom above another structure of this formula, one from our own calculations in space group P2_1/c."]}, "run_times": {"this_property": ["HSE06 single point with band energies, 2 runs (10 atoms): 10 s (3×3×3 k-mesh, bands at 1 k-point) and 15 s (48 k-points, bands at 4 k-points) on 16 vCPUs (Intel Xeon).", "HSE06+SOC single point with band energies (10 atoms, 3×3×3 k-mesh, bands at 1 k-point): 52 s on 16 vCPUs (Intel Xeon).", "Together these used 21 vCPU-minutes."]}}